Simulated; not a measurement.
{"material": "HfO2 with Si on 6.25% of the cation sites and uncompensated vacancies on 3.12% of the O sites, stress-free", "wanted": "its permittivity, stiffness and piezoelectric constants", "series": ["HfO2 with 2 Si on cation sites and n uncompensated anion vacancies, in a cell of 32 formula units, stress-free: the number n changes", "Fluorite oxides with 2 Si on cation sites and 2 uncompensated anion vacancies, in a cell of 32 formula units, stress-free: the host changes", "HfO2 with n Si on cation sites and 2 uncompensated anion vacancies, in a cell of 32 formula units, stress-free: the number n changes", "HfO2 with 2 X on cation sites and 2 uncompensated anion vacancies, in a cell of 32 formula units, stress-free: the element X changes"], "method": "Plane-wave PAW DFT in our DFT code, at 0 K, in a neutral periodic cell of 32 formula units, Hf30Si2O62, with a smooth cutoff centred at 570 eV (510 in HSE06). Structures were searched with the learned potential PET-MAD, and relaxed on the forces of r²SCAN+rVV10. The cations are in one fixed quasi-random arrangement. Vacancies and guest anions are on the lowest sites that a search of each stress-free phase found. The search for the tetragonal phase leans against forms in which Hf and Zr lose their eighth bond, so such a form can lie lower. The cell's edges are relaxed and its angles held, but for the monoclinic one. Values in r²SCAN, PBEsol, LDA and HSE06 are each relaxed again in that functional, on its own lattice. Gaps are between the last filled and the first empty level on four k-points that include Γ, after a search for lower electronic states. Optical permittivities and Born charges are by perturbation theory, on k-points that our DFT code refines. The ions' harmonic response, the stiffness and the Berry phases are by finite differences on the k-point (¼, ¼, ¼), and in HSE06 on those four points.", "definitions": "Permittivities are relative and at fixed strain, stiffnesses are at fixed field, and piezoelectric constants are the proper ones. All are those of one domain, with no part from moving walls, hopping defects or a change of phase. Axes 1, 2 and 3 are x, y and z, which lie along or near each cell's a, b and c. In the polar phase a is the long axis, and c points along the polarisation as counted from the fluorite structure. The tetragonal phase has a cell like the fluorite's, and its fourfold axis is that of its largest shift, which is usually a. d33f is along c, with the plane across it clamped. A mean is a third of the trace. The effective polar frequency is that at which one vibration with all the Born charges' strength would give the ions' part of the permittivity. The shifts are means along axis 3, for a field or a strain along it, and linearity is tested only there. Coordinations are Hoppe's effective ones.", "known_errors": ["Mean errors of r²SCAN+rVV10 against measurements at room temperature, with marks that were set beforehand: monoclinic and polar fluorites' static permittivity, 17% on 4 values (mark 25%); bulk yttria-stabilised zirconia's static permittivity, 21% on 4 values (mark 20%) and 44% on 1 change with doping, which misses; doped tetragonal and cubic films' static permittivity, 41% on 6 values (mark 25%), which misses; yttria-stabilised zirconia's optical permittivity, 9% on 1 value (mark 10%).", "For HfO2 and its alloys alone, the sizes were off by these amounts: static permittivity −31 to +145% (8 values).", "For ZrO2 and its alloys alone, the sizes were off by these amounts: static permittivity −11 to +27% (6 values); optical permittivity +9% (1 value).", "Laboratories differ by up to about half on these permittivities. Stiffnesses, piezoelectric constants, strained films and uncompensated vacancies weren't checked against measurements.", "Against denser k-meshes, in one or two doped cells, the semilocal permittivities, stiffnesses and e33 moved by 0.2% at most, and the shears' e by under 2%, but the one k-point splits tetragonal HfO2's two equal principal values by up to 6%.", "In 16 polar cells VASP, along our DFT code's patterns of shifts, differed on average by 2.9% in the ions' part of ε33, 3.7% in e33 and 0.6% in C33.", "In 3 doped hafnias, the standard deviation between two or three quasi-random arrangements was 0 to 2% in the monoclinic phase's mean static permittivity, 1 to 5% in the polar one's, 18 to 39% in the tetragonal one's and 7 to 43% in e33.", "In 5 doped zirconias, the standard deviation between two or three quasi-random arrangements was 0 to 1% in the monoclinic phase's mean static permittivity, 1 to 10% in the polar one's, 2 to 7% in the tetragonal one's and 3 to 32% in e33."], "doubts": ["Some of these results are doubtful; see the notes after them."], "phases": {"polar orthorhombic (Pca2₁)": {"mean_static_permittivity": {"r²SCAN+rVV10": 21.9, "r²SCAN": 22.4, "PBEsol": 23.0, "LDA": 22.0, "HSE06": 21.6}, "static_permittivity_11_22_33": {"r²SCAN+rVV10": [18.9, 23.9, 22.9], "r²SCAN": [19.3, 24.6, 23.4], "PBEsol": [20.0, 25.0, 24.1], "LDA": [19.2, 23.6, 23.1], "HSE06": [18.5, 23.4, 22.9]}, "mean_optical_permittivity": {"r²SCAN+rVV10": 5.0, "r²SCAN": 4.96, "PBEsol": 5.54, "LDA": 5.65, "HSE06": 4.62}, "e33_C_per_m2": {"r²SCAN+rVV10": -1.61, "r²SCAN": -1.53, "PBEsol": -1.57, "LDA": -1.7, "HSE06": -1.57}, "e31_C_per_m2": {"r²SCAN+rVV10": -1.27, "r²SCAN": -1.51, "PBEsol": -1.21, "LDA": -0.93, "HSE06": -1.6}, "e32_C_per_m2": {"r²SCAN+rVV10": -0.99, "r²SCAN": -0.98, "PBEsol": -0.99, "LDA": -1.0, "HSE06": -0.98}, "e15_C_per_m2": {"r²SCAN+rVV10": -0.21, "r²SCAN": -0.29, "PBEsol": -0.18, "LDA": -0.08, "HSE06": -0.32}, "e24_C_per_m2": {"r²SCAN+rVV10": 0.93, "r²SCAN": 0.92, "PBEsol": 0.86, "LDA": 0.86, "HSE06": 0.79}, "d33_pm_per_V": {"r²SCAN+rVV10": -3.4, "r²SCAN": -3.1, "PBEsol": -3.5, "LDA": -4.0, "HSE06": -3.2}, "d31_pm_per_V": {"r²SCAN+rVV10": -2.2, "r²SCAN": -3.4, "PBEsol": -2.1, "LDA": -0.7, "HSE06": -3.9}, "d32_pm_per_V": {"r²SCAN+rVV10": -0.4, "r²SCAN": -0.1, "PBEsol": -0.4, "LDA": -0.6, "HSE06": 0.0}, "d15_pm_per_V": {"r²SCAN+rVV10": -2.6, "r²SCAN": -4.1, "PBEsol": -2.4, "LDA": -0.9, "HSE06": -4.8}, "d24_pm_per_V": {"r²SCAN+rVV10": 10.5, "r²SCAN": 10.6, "PBEsol": 10.0, "LDA": 9.3, "HSE06": 8.8}, "d33f_pm_per_V": {"r²SCAN+rVV10": -4.23, "r²SCAN": -4.02, "PBEsol": -4.33, "LDA": -4.53, "HSE06": -4.1}, "C11_C22_C33_GPa": {"r²SCAN+rVV10": [366, 395, 378], "r²SCAN": [342, 389, 377], "PBEsol": [353, 382, 361], "LDA": [391, 405, 374], "HSE06": [333, 394, 380]}, "C23_C13_C12_GPa": {"r²SCAN+rVV10": [138, 111, 149], "r²SCAN": [134, 100, 138], "PBEsol": [137, 112, 149], "LDA": [147, 131, 169], "HSE06": [134, 93, 135]}, "C44_C55_C66_GPa": {"r²SCAN+rVV10": [92, 79, 115], "r²SCAN": [90, 71, 110], "PBEsol": [88, 74, 112], "LDA": [94, 82, 123], "HSE06": [93, 67, 110]}, "Hill_bulk_and_shear_moduli_GPa": {"r²SCAN+rVV10": [214, 104], "r²SCAN": [204, 101], "PBEsol": [210, 99], "LDA": [228, 106], "HSE06": [202, 101]}, "gap_eV": {"r²SCAN+rVV10": 1.62, "r²SCAN": 1.65, "PBEsol": 1.23, "LDA": 1.12, "HSE06": 2.35}, "lattice_constants_A": {"r²SCAN+rVV10": [5.234, 4.981, 4.983], "r²SCAN": [5.252, 4.993, 4.999], "PBEsol": [5.23, 4.982, 4.982], "LDA": [5.18, 4.943, 4.937], "HSE06": [5.252, 4.994, 5.004]}, "what_explains_them_in_r²SCAN+rVV10": {"volume_per_cation_site_A3": 32.48, "density_g_per_cm3": 10.229, "by_element": {"Si": {"coordination": 5.4, "bond_A": 1.797, "bader_charge_e": 3.31, "mean_born_charge_e": 4.38, "shift_against_O_pm_per_MV_per_cm": 0.48, "shift_against_O_pm_per_percent_of_strain": 0.1}, "Hf": {"coordination": 6.4, "bond_A": 2.122, "bader_charge_e": 2.64, "mean_born_charge_e": 5.05, "shift_against_O_pm_per_MV_per_cm": 0.75, "shift_against_O_pm_per_percent_of_strain": -1.15}, "O": {"coordination": 3.2, "bond_A": 2.083, "bader_charge_e": -1.39, "mean_born_charge_e": -2.59}}, "largest_shear_stress_that_the_held_shape_leaves_GPa": 1.7, "anions'_mean_polar_shift_A": 0.258, "vacancies'_and_guest_anions'_sites": [{"what": "anion vacancy", "bonded_sites": ["Hf", "Hf", "Hf", "Si"], "nearest_dopant_A": 2.2, "nearest_vacancy_A": 7.5}, {"what": "anion vacancy", "bonded_sites": ["Hf", "Hf", "Hf", "Si"], "nearest_dopant_A": 2.2, "nearest_vacancy_A": 7.5}], "effective_polar_frequency_per_cm": 308, "ions'_part_of_the_permittivity_33": {"linear": 17.9, "between fields of ±1 MV/cm": 18.0}, "with_the_ions_clamped": {"e33_C_per_m2": 0.53, "C33_GPa": 452}, "ions'_part_of_e33_C_per_m2": {"linear": -2.14, "between strains of ±0.5%": -2.14}}}, "tetragonal (P4₂/nmc)": {"mean_static_permittivity": {"r²SCAN+rVV10": 76.6, "r²SCAN": 85.3, "PBEsol": 105.8, "LDA": 41.9, "HSE06": 71.6}, "static_permittivity's_principal_values": {"r²SCAN+rVV10": [19.5, 56.7, 153.7], "r²SCAN": [19.5, 61.6, 174.7], "PBEsol": [20.8, 63.4, 233.2], "LDA": [20.5, 46.9, 58.4], "HSE06": [19.6, 56.0, 139.3]}, "mean_optical_permittivity": {"r²SCAN+rVV10": 5.02, "r²SCAN": 4.99, "PBEsol": 5.49, "LDA": 5.56, "HSE06": 4.68}, "gap_eV": {"r²SCAN+rVV10": 1.37, "r²SCAN": 1.4, "PBEsol": 1.08, "LDA": 1.01, "HSE06": 1.93}, "lattice_constants_A": {"r²SCAN+rVV10": [5.177, 5.033, 5.013], "r²SCAN": [5.199, 5.046, 5.024], "PBEsol": [5.17, 5.033, 5.013], "LDA": [5.11, 4.99, 4.972], "HSE06": [5.193, 5.047, 5.026]}, "share_of_Hf_and_Zr_with_eight_bonds_of_those_that_vacancies_allow": {"r²SCAN+rVV10": 0.71, "r²SCAN": 0.71, "PBEsol": 0.71, "LDA": 0.67, "HSE06": 0.67}, "no_value": {"r²SCAN+rVV10": "It's unstable against some strain, so nothing that rests on its stiffness is given."}, "what_explains_them_in_r²SCAN+rVV10": {"volume_per_cation_site_A3": 32.66, "density_g_per_cm3": 10.174, "by_element": {"Si": {"coordination": 4.0, "bond_A": 1.67, "bader_charge_e": 3.31, "mean_born_charge_e": 3.92, "shift_against_O_pm_per_MV_per_cm": 1.83}, "Hf": {"coordination": 6.3, "bond_A": 2.124, "bader_charge_e": 2.65, "mean_born_charge_e": 5.12, "shift_against_O_pm_per_MV_per_cm": 2.14}, "O": {"coordination": 3.0, "bond_A": 2.064, "bader_charge_e": -1.39, "mean_born_charge_e": -2.6}}, "largest_shear_stress_that_the_held_shape_leaves_GPa": 1.8, "anions'_mean_tetragonal_shift_along_a_b_c_A": [0.31, 0.02, 0.08], "vacancies'_and_guest_anions'_sites": [{"what": "anion vacancy", "bonded_sites": ["Hf", "Hf", "Hf", "Hf"], "nearest_dopant_A": 4.1, "nearest_vacancy_A": 2.6}, {"what": "anion vacancy", "bonded_sites": ["Hf", "Hf", "Hf", "Hf"], "nearest_dopant_A": 5.4, "nearest_vacancy_A": 2.6}], "effective_polar_frequency_per_cm": 149, "ions'_part_of_the_permittivity_33": {"linear": 61.2, "between fields of ±1 MV/cm": 51.3}}}, "monoclinic (P2₁/c)": {"mean_static_permittivity": {"r²SCAN+rVV10": 17.3, "r²SCAN": 17.4, "PBEsol": 18.0, "LDA": 17.2, "HSE06": 16.7}, "static_permittivity's_principal_values": {"r²SCAN+rVV10": [15.1, 17.3, 19.4], "r²SCAN": [15.2, 17.5, 19.6], "PBEsol": [15.7, 18.0, 20.4], "LDA": [14.9, 17.2, 19.6], "HSE06": [14.7, 16.7, 18.8]}, "mean_optical_permittivity": {"r²SCAN+rVV10": 4.67, "r²SCAN": 4.64, "PBEsol": 5.07, "LDA": 5.1, "HSE06": 4.36}, "Hill_bulk_and_shear_moduli_GPa": {"r²SCAN+rVV10": [209, 94]}, "gap_eV": {"r²SCAN+rVV10": 2.48, "r²SCAN": 2.48, "PBEsol": 2.14, "LDA": 2.09, "HSE06": 3.11}, "lattice_constants_A": {"r²SCAN+rVV10": [5.3, 5.091, 5.117], "r²SCAN": [5.322, 5.108, 5.129], "PBEsol": [5.295, 5.093, 5.12], "LDA": [5.246, 5.048, 5.081], "HSE06": [5.322, 5.117, 5.129]}, "what_explains_them_in_r²SCAN+rVV10": {"angles_deg": [90.0, 90.0, 99.4], "volume_per_cation_site_A3": 34.05, "density_g_per_cm3": 9.756, "by_element": {"Si": {"coordination": 3.6, "bond_A": 1.812, "bader_charge_e": 1.96, "mean_born_charge_e": 2.56, "shift_against_O_pm_per_MV_per_cm": 0.45}, "Hf": {"coordination": 6.5, "bond_A": 2.116, "bader_charge_e": 2.71, "mean_born_charge_e": 5.11, "shift_against_O_pm_per_MV_per_cm": 0.5}, "O": {"coordination": 3.3, "bond_A": 2.095, "bader_charge_e": -1.37, "mean_born_charge_e": -2.56}}, "largest_shear_stress_that_the_held_shape_leaves_GPa": 1.0, "vacancies'_and_guest_anions'_sites": [{"what": "anion vacancy", "bonded_sites": ["Hf", "Hf", "Si"], "nearest_dopant_A": 2.1, "nearest_vacancy_A": 2.8}, {"what": "anion vacancy", "bonded_sites": ["Hf", "Hf", "Si"], "nearest_dopant_A": 2.0, "nearest_vacancy_A": 2.8}], "effective_polar_frequency_per_cm": 346, "ions'_part_of_the_permittivity_33": {"linear": 12.9, "between fields of ±1 MV/cm": 12.9}}}}, "changes": {"from": "HfO2 with Si on 6.25% of the cation sites, stress-free", "the polar phase's mean static permittivity": {"r²SCAN+rVV10": -1.6, "r²SCAN": -2.1, "PBEsol": -2.0, "LDA": -1.8, "HSE06": -2.5, "methods_agree_on_the_sign": "yes"}, "the polar phase's e33, in C/m²": {"r²SCAN+rVV10": 0.32, "r²SCAN": 0.55, "PBEsol": 0.27, "LDA": 0.08, "HSE06": 0.83, "methods_agree_on_the_sign": "yes"}, "the polar phase's d33 with its plane clamped, in pm/V": {"r²SCAN+rVV10": 0.72, "r²SCAN": 1.55, "PBEsol": 0.59, "LDA": -0.07, "HSE06": 2.81, "methods_agree_on_the_sign": "no"}, "the tetragonal phase's mean static permittivity": {"r²SCAN+rVV10": 32.2, "r²SCAN": -20.8, "PBEsol": 60.6, "LDA": -1.5, "HSE06": -8.1, "methods_agree_on_the_sign": "no", "note": "In at least one method the other case's tetragonal cell is far from its pure phase and is stable only as it's held."}, "the monoclinic phase's mean static permittivity": {"r²SCAN+rVV10": 0.3, "r²SCAN": 0.1, "PBEsol": 0.0, "LDA": -0.1, "HSE06": 0.0, "methods_agree_on_the_sign": "too close to tell"}}, "r²SCAN+rVV10_structure_of_the_polar_phase": {"cell_A": [[10.468, 0.0, 0.0], [0.0, 9.963, 0.0], [0.0, 0.0, 9.967]], "fractional_positions": {"Si": "0.9689 0.0126 0.9935; 0.7819 0.5071 0.7336", "Hf": "0.9816 0.9882 0.4982; 0.0148 0.7699 0.7656; 0.0242 0.7612 0.2410; 0.9733 0.4934 0.9933; 0.9905 0.4980 0.5020; 0.0174 0.2466 0.7361; 0.0161 0.2563 0.2499; 0.7633 0.9914 0.7565; 0.7728 0.9978 0.2392; 0.7271 0.7380 0.9829; 0.7358 0.7616 0.4986; 0.7714 0.4891 0.2572; 0.7232 0.2640 0.9942; 0.7367 0.2668 0.5165; 0.4880 0.9874 0.0005; 0.4878 0.9938 0.5002; 0.5105 0.7496 0.7452; 0.5224 0.7544 0.2501; 0.4799 0.4772 0.0025; 0.4848 0.4947 0.5031; 0.5109 0.2645 0.7608; 0.5215 0.2559 0.2584; 0.2687 0.9913 0.7563; 0.2663 0.9824 0.2489; 0.2362 0.7597 0.0129; 0.2326 0.7607 0.5039; 0.2595 0.4946 0.7520; 0.2649 0.4874 0.2498; 0.2268 0.2481 0.0007; 0.2402 0.2565 0.4964", "O": "0.8611 0.8613 0.8856; 0.8817 0.8575 0.6288; 0.8662 0.8567 0.3691; 0.9398 0.9028 0.1236; 0.9209 0.5963 0.8114; 0.8120 0.5898 0.5800; 0.9351 0.5912 0.3265; 0.8237 0.6044 0.0876; 0.8094 0.4039 0.8751; 0.8864 0.3743 0.6426; 0.8711 0.3540 0.3833; 0.8820 0.3541 0.1207; 0.9355 0.0928 0.8390; 0.8308 0.1041 0.5909; 0.9322 0.0944 0.3280; 0.8206 0.0882 0.0538; 0.6109 0.8822 0.8689; 0.6366 0.9000 0.6228; 0.6186 0.8969 0.3705; 0.6533 0.8781 0.1193; 0.6847 0.6333 0.8059; 0.5638 0.6683 0.5618; 0.6847 0.6558 0.3239; 0.5634 0.6526 0.0629; 0.6501 0.4089 0.6586; 0.6220 0.3961 0.3881; 0.6311 0.3983 0.1271; 0.6803 0.1621 0.8198; 0.5703 0.1687 0.5694; 0.6912 0.1619 0.3267; 0.5742 0.1453 0.0868; 0.3622 0.8512 0.8761; 0.3840 0.8571 0.6271; 0.3693 0.8512 0.3769; 0.3940 0.8534 0.1256; 0.4340 0.5808 0.8185; 0.3175 0.5943 0.5751; 0.4349 0.5858 0.3184; 0.3118 0.5828 0.0707; 0.3511 0.3548 0.8762; 0.3869 0.3597 0.6268; 0.3709 0.3558 0.3770; 0.3818 0.3414 0.1271; 0.4357 0.0892 0.8246; 0.3196 0.0893 0.5733; 0.4345 0.0886 0.3214; 0.3125 0.0776 0.0628; 0.0987 0.9103 0.9098; 0.1308 0.8992 0.6364; 0.1192 0.8986 0.3738; 0.1771 0.6652 0.8237; 0.0652 0.6662 0.5780; 0.1826 0.6522 0.3310; 0.0647 0.6588 0.0656; 0.0941 0.3868 0.8697; 0.1387 0.3923 0.6215; 0.1176 0.3918 0.3739; 0.1301 0.3872 0.1205; 0.1842 0.1618 0.8130; 0.0710 0.1589 0.5618; 0.1867 0.1605 0.3117; 0.0606 0.1357 0.0664"}}, "notes_on_the_results": {"doubts": ["In every method the tetragonal cell has distorted with the cell's own period, and only 67 to 71% of the Hf and Zr that could have eight bonds keep them. That can halve its permittivity.", "In r²SCAN+rVV10 the tetragonal cell would deform if it were wholly free, so its permittivity is only that of a held cell. The other methods weren't tested for that.", "The methods disagree widely on the tetragonal phase's mean static permittivity: from 41.9 to 105.8."]}, "run_times": ["one phase's search with PET-MAD, and its r²SCAN+rVV10 relaxations in our DFT code, 3 runs (96 atoms): 246 to 544 s each on 4 vCPUs (AMD EPYC).", "one phase's search with PET-MAD, and its r²SCAN+rVV10 relaxations in our DFT code, 3 runs (96 atoms): 341 to 500 s each on 8 vCPUs (AMD EPYC).", "r²SCAN+rVV10 single points in our DFT code with a vacancy on each distinct site, and relaxations with steps from PET-MAD, 6 runs (94 to 95 atoms): 2,316 to 3,125 s each on 8 vCPUs (AMD EPYC).", "r²SCAN+rVV10 relaxations and responses to fields and strains, for 3 phases, in our DFT code (94 atoms): 262 s on one H200.", "the phases relaxed again in r²SCAN, in our DFT code, with steps from PET-MAD (94 atoms): 324 s on 8 vCPUs (AMD EPYC).", "r²SCAN relaxations and responses to fields and strains, for 3 phases, in our DFT code (94 atoms): 154 s on one H200.", "the phases relaxed again in PBEsol, in our DFT code, with steps from PET-MAD (94 atoms): 220 s on 8 vCPUs (AMD EPYC).", "PBEsol relaxations and responses to fields and strains, for 3 phases, in our DFT code (94 atoms): 118 s on one H200.", "the phases relaxed again in LDA, in our DFT code, with steps from PET-MAD (94 atoms): 208 s on 8 vCPUs (AMD EPYC).", "LDA relaxations and responses to fields and strains, for 3 phases, in our DFT code (94 atoms): 99 s on one H200.", "HSE06 relaxations and responses to fields and strains, for 3 phases, in our DFT code (94 atoms): 617 s on one H200."]}